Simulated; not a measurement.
{"fragment": "Ti(cyclo[CCHCHCHCH])Cp", "formula": "TiC10H9", "abbreviations": {"Cp": "cyclopentadienyl, C5H5"}, "face": "C54-TiSi₂(111)", "about": "Part of a network of reactions for the thermal atomic layer deposition of TiSi2 on itself. The slab was cut from the crystal at rev-vdW-DF2's lattice (a = 4.805, b = 8.267, c = 8.541 Å), and is 6.9 Å thick, with its lowest 42% of atoms held and Si outermost. In rev-vdW-DF2 it had the lowest surface energy of 26 endings of 9 low-index faces that aren't polar, each in its smallest cell, at chemical potentials midway between those of the film's equilibria with its two neighbouring solids. In rev-vdW-DF2's tests of this slab with Cl, CO and an adatom, a finer k-mesh than the energies' moved an energy of adsorption by up to 0.01 eV (1.1%), a wider cell (where the site was the same) by 0.006 eV (0.5%), and more held layers by 0.04 eV (3.5%), where the percentages are of those energies' mean size. The film is taken to be this form of the crystal, though it may grow in another, or be amorphous.", "method": "Plane-wave PAW DFT. rev-vdW-DF2 made the structures and vibrations, from starts that learned potentials proposed, and r²SCAN+rVV10, optB88-vdW and RPBE are single points on those structures. optB88-vdW is close kin to rev-vdW-DF2, so their agreement shows little, and RPBE has no dispersion, so it binds large fragments too weakly. A star marks what is adsorbed. Each fragment is alone in its cell on a clean face, where a film that grows is crowded and rough. Energies are electronic, with no zero-point energy unless they say so. The slab is Ti32Si64, with its lowest 40 atoms held, in a cell of 1.82 nm² by 25 Å, with a dipole correction. Its k-mesh is 2×2 shifted for structures and 2×2 shifted for energies, which are extrapolated from a Gaussian smearing of 0.2 eV. Each energy had a search for lower electronic states. rev-vdW-DF2's also tested for a magnet, and the other methods have spin only where it found one. Free molecules and solids were relaxed in rev-vdW-DF2 too, in cells and meshes of their own, and each method has one cutoff for them and the slab. Atoms count as bonded within 1.22 times the sum of their covalent radii plus 0.1 Å, and hollows of different stacking aren't told apart. Wavenumbers are with the slab held still, so by the reduced mass the stretch of a bond to one of its atoms is too low, by up to about half where that atom is much the lighter.", "search": "The learned potential PET-MAD relaxed 112 starts, which were made by docking it at random sites. It then tried 96 changes to the lowest. Another learned potential relaxed 144 more starts. DFT relaxed 4 of the proposed structures.", "known_errors": ["Against 9 binding energies of H, O and small molecules on Ru, Rh and Ir, derived from measurements, the mean absolute error was 0.33 eV (29% of the mean size) in rev-vdW-DF2, 0.49 (43%) in r²SCAN+rVV10, 0.33 (29%) in optB88-vdW and 0.29 (25%) in RPBE. In rev-vdW-DF2, all of them were too strong. RPBE's error is mostly that of NH₃ and two alkanes, which it binds too weakly or not at all. In rev-vdW-DF2, 7 differences between them of over 0.2 eV (0.61 on average) were 25% off, and 100% had the right sign. So rev-vdW-DF2 missed our pass mark (0.2 eV and 25%, with differences under 50% off and 85% right in sign). Trends between faces are barely tested. No measured case had a halogen, a precursor or a large ligand, or was on Mo or a compound.", "In all 26 whole reactions that were checked against tabulated enthalpies (of metal halides, carbonyls and RuO₄), all four methods put the way from the gaseous precursor to the film too far uphill, by a mean 1.6 to 1.9 eV a molecule (47% to 57% of the mean size). Their spread doesn't show this error, and how it's shared among the steps is unknown.", "A random 75 early fragments were searched again, about three times as hard and from another seed. In rev-vdW-DF2 that found a state over 0.1 eV lower (3% of a mean formation energy) in 6 of them, by at most 0.8 eV. The larger ones among them had had about 50 to 65 starts on PET-MAD, where later ones have 112."], "first_starts_that_became_something_else_on_PET-MAD": {"TiH(cyclo[CCHCHCHCH])2*": 1, "Ti([CH]1[CH][CH][C]([CH]2[CH][CH][CH][CH]2)[CH]1)*": 1}, "formation_energy_eV": {"reaction": "Ti(solid) + 10 CH4(g) → Ti(cyclo[CCHCHCHCH])(Cp)* + 15.5 H2(g)", "rev-vdW-DF2": 8.81, "r²SCAN+rVV10": 10.13, "optB88-vdW": 8.75, "RPBE": 11.69, "range": "2.94 eV, 30% of their mean size (1.38 eV without RPBE)", "signs": "agree"}, "in_rev-vdW-DF2": {"bonded": "Ti to 1 Si and 1 Ti; C to 1 Si and 1 Ti", "bonds_to_the_slab_Å": {"Ti1–Si(s)": [2.71], "Ti1–Ti(s)": [2.91], "C12–Si(s)": [1.94], "C12–Ti(s)": [2.46]}, "own_bonds_Å": {"Ti1–C2": 2.39, "Ti1–C4": 2.41, "C2–C4": 1.42, "Ti1–C6": 2.38, "C4–C6": 1.42, "Ti1–C8": 2.35, "C6–C8": 1.42, "Ti1–C10": 2.35, "C2–C10": 1.42, "C8–C10": 1.43, "Ti1–C12": 2.22, "Ti1–C13": 2.33, "C12–C13": 1.46, "Ti1–C15": 2.43, "C13–C15": 1.4, "Ti1–C17": 2.4, "C15–C17": 1.43, "Ti1–C19": 2.3, "C12–C19": 1.46, "C17–C19": 1.41}, "bader_charge_e": -0.27, "bader_charges_e": {"Ti1": 1.39, "C2": -0.14, "C4": -0.15, "C6": -0.15, "C8": -0.13, "C10": -0.15, "C12": -0.87, "C13": -0.15, "C15": -0.1, "C17": -0.12, "C19": -0.17}, "work_function_eV": {"clean": 4.68, "with_it": 3.94}, "d_band_centre_of_the_bonded_atoms_when_clean_eV": 1.13, "largest_move_of_a_slab_atom_Å": 0.27, "wavenumbers_cm-1": "51 70 77 89 128 154 182 206 216 264 301 323 339 369 424 583 590 594 611 769 781 796 803 805 824 826 828 838 870 872 886 902 994 997 1005 1041 1044 1049 1054 1113 1119 1150 1241 1268 1351 1357 1360 1387 1415 1421 1427 3087 3101 3106 3114 3123 3136 3139 3145 3156", "poses_and_their_eV_above_it_on_the_structures_mesh": [["Ti to 1 Si and 1 Ti; C to 1 Si and 1 Ti", 0.0], ["Ti to 2 Si and 1 Ti; C to 1 Si and 1 Ti", 0.0], ["Ti to 1 Si and 1 Ti; C to 1 Si and 1 Ti", 0.04], ["Ti to 2 Si and 1 Ti; C to 1 Si and 1 Ti", 0.17]], "structure_Å": "Ti1 0.00 0.00 1.87; C2 -1.59 1.66 2.52; H3 -2.53 1.78 1.97; C4 -0.38 2.35 2.26; H5 -0.24 3.14 1.53; C6 0.61 1.90 3.17; H7 1.63 2.26 3.24; C8 -0.01 0.94 4.02; H9 0.46 0.44 4.86; C10 -1.37 0.79 3.61; H11 -2.10 0.13 4.06; C12 0.46 -2.00 1.02; C13 -0.56 -2.26 2.02; H14 -1.55 -2.66 1.82; C15 -0.04 -1.97 3.29; H16 -0.58 -2.04 4.23; C17 1.32 -1.55 3.13; H18 1.99 -1.27 3.94; C19 1.65 -1.61 1.77; H20 2.65 -1.52 1.35; Ti(s) -0.18 -0.67 -0.95; Si(s) 2.02 0.69 0.21; Si(s) 0.57 -3.01 -0.63"}, "run_times": ["a search for a fragment's poses with the learned potential PET-MAD (116 atoms): 859 s on 16 vCPUs (Intel Xeon).", "relaxations with a learned potential, and not DFT (116 atoms): 41 s on one shared H100.", "rev-vdW-DF2 relaxation of a slab, 5 runs (96 to 116 atoms): 48 to 1,019 s each on 16 vCPUs (AMD EPYC, Intel Xeon).", "rev-vdW-DF2 single point on a slab, with a search for lower electronic states, 3 runs (96 to 116 atoms): 31 to 215 s each on 16 vCPUs (AMD EPYC).", "r²SCAN+rVV10 single point on a slab, with a search for lower electronic states, 2 runs (96 to 116 atoms): 117 to 129 s each on 16 vCPUs (AMD EPYC).", "optB88-vdW single point on a slab, with a search for lower electronic states, 2 runs (96 to 116 atoms): 30 to 149 s each on 16 vCPUs (AMD EPYC, Intel Xeon).", "RPBE single point on a slab, with a search for lower electronic states, 2 runs (96 to 116 atoms): 22 to 26 s each on 16 vCPUs (AMD EPYC).", "rev-vdW-DF2 force constants of an adsorbate by finite differences in the DFT code, 4 runs (116 atoms): 521 to 946 s each on 16 vCPUs (AMD EPYC, Intel Xeon)."]}